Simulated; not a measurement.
{"formula": "SrAg2In2", "space_group": "Pnma", "property": "relaxed structure and formation energy", "method": {"name": "r²SCAN", "program": "dft", "known_error": "On alloys and other crystals with few anions or none in our tests, it missed measured formation enthalpies by 0.05 eV per atom and volumes by 1.5% on average. Its competing phases and elements may have used any of our builds. Put on one zero, their energies agreed within 0.13 meV per atom in nine of ten, but about one magnetic run in fifty ended in another state."}, "notes": ["A learned potential took the relaxation's first steps, and DFT finished it. No distortion of lower symmetry was looked for, except any that an order of spins or orbitals brings, so the crystal may be unstable against one.", "The hull is built from a list of measured and predicted phases of these elements, in the same method. Most of those were relaxed by a learned potential and then loosely by DFT, which in a few left the potential's cell as it was.", "In our tests the cohesive energies of 22 transition metals missed by 0.4 eV per atom on average, and a compound carries its elements' errors in proportion.", "The states at the Fermi level are averaged over about 0.1 eV.", "A label such as Ag1 counts that element's sites, in the structure's order.", "The formation energy is relative to fcc Sr (ferromagnetic in r²SCAN, unlike the real metal; the moments lower that metal by about 8 meV per Sr atom), fcc Ag and tetragonal In.", "Our list of phases has no other structure of this formula, so none was compared."], "structure": {"cell": {"a": 8.702, "b": 4.654, "c": 12.447}, "sites": [["Sr", "4c", 0.2155, 0.25, 0.1694], ["Ag", "4c", 0.4112, 0.25, 0.487], ["Ag", "4c", 0.4894, 0.25, 0.83], ["In", "4c", 0.0988, 0.25, 0.4496], ["In", "4c", 0.1562, 0.25, 0.8622]], "relaxed_in": "r²SCAN", "before_relaxation": {"source": "a guess, made by putting other elements into another crystal's structure, and relaxing or resizing it with learned potentials", "space_group": "Pnma", "cell": {"a": 8.669, "b": 4.665, "c": 12.503}, "sites": [["Sr", "4c", 0.2157, 0.25, 0.1692], ["Ag", "4c", 0.4106, 0.25, 0.4864], ["Ag", "4c", 0.4919, 0.25, 0.8275], ["In", "4c", 0.0979, 0.25, 0.4485], ["In", "4c", 0.158, 0.25, 0.8638]]}}, "values": {"formation_energy_eV_per_atom": -0.348, "energy_above_hull_meV_per_atom": 25, "cohesive_energy_eV_per_atom": 2.81, "band_gap_eV": 0.0, "states_at_fermi_level_per_eV_per_atom": 0.5, "unenhanced_sommerfeld_coefficient_mJ_per_K2_per_mol_of_atoms": 1.17, "density_g_per_cm3": 7.02, "volume_Å3_per_atom": 25.21, "magnetic_order": "none", "dimensions_of_bonding": 3, "is_polar": false, "nearest_neighbours_Å": {"Ag–In": 2.76, "Sr–Ag": 3.29}, "neighbours": {"Sr": "7 Ag at 3.29 to 3.55 Å and 9 In at 3.52 to 4.00 Å", "Ag1": "4 In (1 at 2.76, 1 at 2.84 and 2 at 2.86 Å), 2 Ag at 2.81 Å and 3 Sr (1 at 3.29 and 2 at 3.43 Å)", "Ag2": "5 In at 2.80 to 2.93 Å and 4 Sr (2 at 3.47 and 2 at 3.55 Å)", "In1": "4 Ag (1 at 2.76, 2 at 2.87 and 1 at 2.90 Å), 4 In (2 at 3.15 and 2 at 3.34 Å) and 4 Sr (1 at 3.63, 1 at 3.65 and 2 at 3.94 Å)", "In2": "5 Ag at 2.80 to 2.93 Å, 2 In at 3.34 Å and 3 Sr (2 at 3.52 and 1 at 3.86 Å)"}, "lowest_mixture_of_other_formulas": [{"formula": "SrIn2", "space_group": "P6_3/mmc", "share_of_atoms": 0.6, "formation_energy_eV_per_atom": -0.621, "structure_is_from": "the Materials Project"}, {"formula": "Ag", "share_of_atoms": 0.4}], "energy_above_that_mixture_meV_per_atom": 25}, "notes_on_the_results": {"notes": ["The relaxed crystal is itself among the listed phases, one built by analogy with a form of SrAu₂In₂.", "No lower state came from starting with parallel spins."]}, "run_times": {"relaxation_and_ground_state": ["The learned potential PET-MAD, first guess at the structure, which DFT may not use (20 atoms): 18 s on 4 vCPUs (AMD EPYC).", "r²SCAN single point, 2 runs (20 atoms): 40 s (72 k-points, light settings) and 57 s (24 k-points, spin-polarised) on 4 vCPUs (Intel Xeon).", "r²SCAN single point, 3 runs (20 atoms): from 15 s (72 k-points, spin-polarised, light settings) to 22 s (180 k-points) on 16 vCPUs, summing to 56 s.", "r²SCAN relaxation, 2 runs (20 atoms, 4 steps): 28 s (72 k-points) and 59 s (180 k-points) on 16 vCPUs (Intel Xeon).", "r²SCAN single point with band energies (20 atoms, 108 k-points, bands at 108 k-points): 43 s on 16 vCPUs (Intel Xeon).", "Together these used 57 vCPU-minutes."]}}